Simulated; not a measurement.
{"formula": "LaFeC", "space_group": "Fmmm", "property": "phonon-limited electrical resistivity", "method": {"name": "An attempt at harmonic phonons and their coupling to each spin's electrons by linear response in PBEsol, without spin–orbit coupling", "program": "dft", "known_error": "It leaves out magnons and disorder of the spins, and in our tests it gave 0.24 to 0.79 times the measured resistivities of seven magnets that are ordered at 300 K, and Fe's current a polarisation of 21%, against 77% measured in a film (arXiv:2412.20531)."}, "notes": ["It's in PBEsol since we don't run r²SCAN's linear response on magnets.", "The remaining notes are on the crystal's structure and ground state.", "r²SCAN puts the magnetic metals Cr, Fe and Co too low in energy beside many of their compounds, so one that has been made can seem unstable, most of all where that element is among its competing phases.", "r²SCAN+rVV10 can give a metal moments that are too large, or that the real one lacks, and can choose the wrong order."], "caution": "The crystal's structure or ground state is in some doubt; see the notes after the results.", "values": {"resistivity_300K_microohm_cm": null}, "structure": {"cell": {"a": 4.74, "b": 4.857, "c": 17.499}, "sites": [["La", "8i", 0, 0, 0.1072], ["Fe", "8f", 0.25, 0.25, 0.25], ["C", "8i", 0, 0, 0.3096]], "relaxed_in": "r²SCAN+rVV10", "starting_structure": "a guess, made by putting other elements into another crystal's structure, and relaxing or resizing it with learned potentials"}, "ground_state": {"method": "r²SCAN+rVV10", "program": "dft", "energy_above_hull_meV_per_atom": 104, "magnetic_order": "antiferromagnetic"}, "notes_on_the_results": {"notes": ["No value is given. PBEsol loses its moments, so the response would be of another state than the ground state's. Either state may be the real one.", "The remaining notes are on the crystal's structure and ground state.", "The crystal's relaxation moved far from the starting structure.", "The crystal's relaxation began in space group C2/m with 6 atoms in the primitive cell, and ended within 0.03 Å of the higher symmetry of space group Fmmm.", "The crystal's strongest bonds, judged by their lengths, formed layers before its relaxation, and now form a three-dimensional network.", "Another structure of this formula, one from Alexandria in space group C2/m, lies 15 meV per atom below the crystal."]}, "run_times": {"this_property": ["PBEsol single point (12 atoms, 48 k-points, spin-polarised): 14 s on 4 vCPUs (Intel Xeon).", "PBEsol relaxation, 3 runs (12 atoms): from 20 s (525 k-points, 3 steps) to 26 s (192 k-points, spin-polarised, 8 steps) on 16 vCPUs (Intel Xeon), summing to 71 s.", "Together these used 20 vCPU-minutes."]}}